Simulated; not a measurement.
{"formula": "SrHgRuO5", "space_group": "P6_3/m", "property": "effective masses", "method": {"name": "r²SCAN without spin–orbit coupling or phonons, as the bare bands' conductivity masses, averaged over each edge's carriers at 300 K", "program": "The DFT code and BoltzTraP2 26.3.1"}, "notes": ["A carrier's mass is the harmonic mean over directions.", "The distance to the next band is the least at one k-point, among the states within 0.1 eV of the edge.", "The masses are averaged over magnetic domains.", "Spin–orbit coupling on its heavy atoms can change the masses markedly.", "The moments are held in their order, which a real crystal may have lost at 300 K. Another order, even of nearly the same energy, can halve or double a heavy mass.", "Values are capped at 50 mₑ. A heavier mass is only rough, and the interpolation's noise can make it far too light.", "The remaining notes are on the crystal's structure and ground state.", "The magnetic orders were compared without spin–orbit coupling, which is strong on Ru, and can change which is lowest.", "r²SCAN can choose the wrong magnetic order, or give one to a crystal that really has none."], "caution": "Some of these results are doubtful; see the notes after them.", "values": {"electron_mass_mₑ": "over 50", "electron_masses_by_direction_mₑ": {"in the ab plane": "over 50", "along c": "over 50"}, "electron_density_of_states_mass_mₑ": 14, "effective_density_of_conduction_states_at_300_K_per_cm3": 1.3e+21, "distance_to_the_next_conduction_band_of_its_spin_eV": 0.0, "hole_mass_mₑ": "over 50", "hole_masses_by_direction_mₑ": {"in the ab plane": "over 50", "along c": 46}, "hole_density_of_states_mass_mₑ": 12, "effective_density_of_valence_states_at_300_K_per_cm3": 9.9e+20, "distance_to_the_next_valence_band_of_its_spin_eV": 0.0}, "structure": {"cell": {"a": 10.044, "c": 8.001}, "sites": [["Sr", "2b", 0, 0, 0], ["Sr", "4f", "1/3", "2/3", 0.0159], ["Hg", "6h", 0.3237, 0.0121, 0.25], ["Ru", "6h", 0.0188, 0.666, 0.25], ["O", "6h", 0.1268, 0.5442, 0.25], ["O", "6h", 0.2009, 0.1241, 0.25], ["O", "6h", 0.506, 0.3439, 0.25], ["O", "12i", 0.1151, 0.751, 0.0619]], "relaxed_in": "r²SCAN", "starting_structure": "a calculated one from the Materials Cloud three-dimensional crystals database, as copied in the data set Massive Atomic Diversity"}, "ground_state": {"method": "r²SCAN", "program": "dft", "energy_above_hull_meV_per_atom": 0, "magnetic_order": "antiferromagnetic"}, "notes_on_the_results": {"notes": ["Electrons: 110 mₑ in the ab plane and 53 along c, with a harmonic mean of 79. Their density-of-states mass, with all bands and valleys, is 13.9 mₑ. At the edge's own wavevector, the next band of its spin lies 0.07 eV higher. Among the states within 0.1 eV of the edge, that vertical distance falls to zero.", "Holes: 73 mₑ in the ab plane and 45.8 along c, with a harmonic mean of 61. Their density-of-states mass, with all bands and valleys, is 11.6 mₑ. At the edge's own wavevector, the next band of its spin lies 0.04 eV lower. Among the states within 0.1 eV of the edge, that vertical distance falls to zero.", "The gap of these bands, 1.05 eV, is well under HSE06's, 2.43, so their edges may be other states than the real ones, or have other shapes.", "The magnetic cell is twice as large as the crystal's primitive cell. That folds the bands, so the next band can be the same one, brought from another wavevector.", "The interpolation failed our checks on a uniform k-mesh of 40 points, so these masses are from one of 108, with any finer points near the band edges.", "The remaining notes are on the crystal's structure and ground state.", "Without a U, the gap in r²SCAN of a compound with moments on an open d shell can be several times too narrow."], "on_the_method": {"known_error": "We have no test on magnets or on bands as narrow as its electrons' and holes', whose masses depend strongly on the functional, and whose real carriers often hop as small polarons."}}, "run_times": {"this_property": ["r²SCAN single point with band energies, 17 runs (96 atoms, 40 k-points, spin-polarised): from 2.4 min (bands at 1 k-point) to 17 min (bands at 108 k-points) on 16 vCPUs, summing to 2.7 h.", "BoltzTraP2, band interpolation and Boltzmann transport, 2 runs (96 atoms, 44 bands): 6 s (18 irreducible k-points) and 6 s (106 irreducible k-points) on 4 vCPUs (AMD EPYC).", "Together these used 43 vCPU-hours."]}}